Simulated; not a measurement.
{"formula": "TcBe22", "space_group": "Fd-3m", "property": "Bader charges", "method": {"name": "r²SCAN, with Bader's analysis of the density", "program": "our DFT code", "known_error": "In our tests on over 100 crystals, our DFT code's and VASP's mean charges of an element differed by 0.01 e in the median, and by about 0.3 e at most, in perchlorates, where our DFT code's match a calculation with all the electrons."}, "notes": ["A Bader charge is not an oxidation state: in a salt it's usually smaller, and in an alloy it also counts how the atoms share the space.", "Our own script averages the atoms' charges, and gives any maximum of the density on a bond between two like atoms of a non-metal or metalloid to those atoms.", "Electrons between the atoms, as in an electride, count as an atom's unless the density has a maximum there."], "caution": "Some of these results are doubtful; see the notes after them.", "structure": {"origin_choice": 2, "cell": {"a": 11.486}, "sites": [["Tc", "8a", 0.125, 0.125, 0.125], ["Be", "16c", 0, 0, 0], ["Be", "16d", 0.5, 0.5, 0.5], ["Be", "48f", 0.4897, 0.125, 0.125], ["Be", "96g", 0.0595, 0.0595, 0.3246]], "relaxed_in": "r²SCAN", "starting_structure": "a calculated one from the Open Quantum Materials Database"}, "values": {"mean_charges_e": {"Tc": -6.83, "Be": null}, "mean_basin_volumes_Å3": {"Tc": 42.0, "Be": 4.2}, "electrons_outside_the_atoms_per_formula_unit": null}, "ground_state": {"method": "r²SCAN", "program": "our DFT code", "energy_above_hull_meV_per_atom": 3, "magnetic_order": "none"}, "notes_on_the_results": {"notes": ["The density has maxima away from the nuclei, whose 15.21 electrons per formula unit belong to no atom.", "Some are so faint that a small change of the density could remove them. Be has +1.00 e with them and about +0.31 without, so its charge is not settled.", "The basins leave out 29% of the cell, where the density is under 0.001 electrons per bohr³ or belongs to no atom."]}, "run_times": {"this_property": ["Our DFT code, r²SCAN single point with Bader charges (46 atoms, 6×6×6 k-mesh): 4.4 min on 16 vCPUs (AMD EPYC)."]}}